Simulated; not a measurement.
{"formula": "PuGe2", "space_group": "I4_1/amd", "property": "magnetic ground state among collinear orders", "method": {"name": "r²SCAN", "program": "dft", "known_error": "On compounds of Ce, Yb and the actinides in our tests, it told rightly whether a magnet has a net moment or is an antiferromagnet in 29 of 41, and gave moments to 30 of 43 that have no magnetic order."}, "notes": ["The moments are spins alone, and a site's is that within a sphere whose radius is about 0.4 of its atom's shortest bond.", "The values with spin–orbit coupling rest on a further run, with no atom moved and the spins started along c. All the others leave it out.", "A real form can lie above another if it is made at high pressure or temperature. DFT can also misrank two forms, as r²SCAN puts rutile above anatase, and hcp Co above bcc.", "A partly filled 5f shell has several states in r²SCAN, and a calculation can end in one that is up to 0.1 eV per atom above the lowest, with another gap and another ranking of the magnetic orders. In our tests, r²SCAN's volumes for metals with moments on plutonium ran from 6% too small to 10% too large.", "The moments on plutonium are the spins alone, without the orbital moment, which opposes the spin and is usually as large or larger. The real moments on plutonium, and their order, may be quite different, and in many such metals they vanish. With five 5f electrons plutonium's real moment is about 1 μB at most, and with six it is zero, so a larger spin here doesn't mean a larger real moment.", "The fillings of the 5f orbitals in these states weren't compared, so some of the difference between them may not be a coupling of the spins.", "DFT can miss strong correlation in the 5f bands of plutonium, so the real states at the Fermi level may be quite different.", "r²SCAN can give a metal moments that are too large, or that the real one lacks, and can choose the wrong order."], "caution": "Some of these results are doubtful; see the notes after them.", "values": {"magnetic_order": "antiferromagnetic", "kind_of_order_is_decided_in_this_method": true, "net_moment_μB_per_formula_unit": 0.0, "site_moments_μB": {"Pu": [5.08, -5.08]}, "with_spin_orbit": {"sizes_of_spin_moments_μB": {"Pu": 4.86}}, "without_it_on_the_same_k_points": {"sizes_of_spin_moments_μB": {"Pu": 5.08}}, "list_of_orders": [{"order": "the ground state's order (spins opposed in all of the Pu–Pu pairs at 4.06 Å and half at 4.48 Å)", "energy_meV_per_magnetic_atom": -26}, {"order": "spins opposed in half of the Pu–Pu pairs at 4.06 Å and 3/4 at 4.48 Å", "energy_meV_per_magnetic_atom": -23}, {"order": "spins opposed in half of the Pu–Pu pairs at 4.06 Å and 1/4 at 4.48 Å", "energy_meV_per_magnetic_atom": -17.7}, {"order": "parallel spins", "energy_meV_per_magnetic_atom": 0}]}, "structure": {"origin_choice": 2, "cell": {"a": 4.047, "c": 16.014}, "sites": [["Pu", "4a", 0, 0.75, 0.125], ["Ge", "8e", 0, 0.25, 0.2944]], "relaxed_in": "r²SCAN", "starting_structure": "a calculated one from the Materials Project"}, "ground_state": {"method": "r²SCAN", "program": "dft", "energy_above_hull_meV_per_atom": 60}, "notes_on_the_results": {"notes": ["By their coarse meshes of k-points, the list's energies can be several meV off.", "Another structure of this formula, one built by analogy with a form of UGe₂, in space group Cmmm, lies 7 meV per atom below the crystal.", "Spins are opposed in all of the Pu–Pu pairs at 4.05 Å and in half at 4.49 Å. The spins form (110) layers 1.4 Å apart, two up and two down.", "This is the lowest state found from six collinear starts. The list's distances and energies, per Pu, are from rougher runs with fewer k-points, on the structure relaxed from parallel spins. With the two compared states relaxed and with the full k-points, this state lies 36 meV per Pu below parallel spins. The list leaves out further states, from +9.0 up.", "In its magnetic order, a distortion strains the crystal by up to 0.7% and shifts atoms by up to 0.04 Å, which is averaged out in the structure that is given.", "Spin–orbit coupling takes the ground state's density of states at the Fermi level from 0.62 to 0.87 per eV per atom. So large a change may come from a sharp peak, and is then unreliable."]}}